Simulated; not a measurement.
{"property": "hyperfine couplings of a paramagnetic defect, as ESR and ENDOR would see them", "host": "4H-SiC", "formula": "SiC", "defect": "Sc on a site of Si next to vanadium (V, which isn't a vacancy) on a site of Si", "symbol": "Sc_Si–V_Si", "charge": 1, "spin_S": "1/2", "lies_on": "the quasi-cubic site of Si and the quasi-cubic site of Si", "method": "Every coupling is calculated by DFT, and not measured, in the plane-wave PAW program VASP 6.6.1 (a patched build), with the tensors as in Szász, Hornos, Marsman and Gali (Phys. Rev. B 88, 075202). Each is under its method's name: the screened hybrid HSE06; DD-PBE0, an unscreened hybrid with a share of 1/ε∞ = 0.151 of exact exchange (with ε∞ from r²SCAN in our DFT code); the meta-GGA r²SCAN; or the GGA PBEsol. With less exact exchange a trapped carrier tends to spread further. The cell has 160 sites, on r²SCAN's lattice from our DFT code, with the Γ point alone, a cutoff of 400 eV and the PAW files C, Sc_sv, Si_GW and V_pv. The starting structure and the spin came from an earlier search over sites, shapes and spins, in r²SCAN and HSE06 in our DFT code. HSE06 relaxed it at that spin, aiming at forces under 0.05 eV/Å. Each method was then made self-consistent at that one structure and spin, from HSE06's orbitals. To show the one k-point's error, which is probably smaller in the hybrids, PBEsol was also run on a 2×2×2 Monkhorst–Pack mesh. The contact term includes VASP's perturbative term for the core's polarisation at C, Sc and V, which VASP finds with a GGA's potential in every method. It leaves out the frozen core's polarisation at Si. The calculation is scalar-relativistic, with no spin–orbit coupling, and so has no g shift and no orbital term. It has no vibrations either. Nuclear spins, moments and abundances are from EasySpin's table, after Stone (IAEA INDC(NDS)-0658 and 0650). For V the quadrupole moment is from Stone's later table (INDC(NDS)-0833).", "lab_check": "For nuclei other than transition-metal guests' own, the method passed its check against 73 measured couplings of 45 centres: HSE06's median error in a coupling's size was 7%, with 65 within 30%. DD-PBE0's was 7%, r²SCAN's 10% and PBEsol's 19%. HSE06's median error in 16 measured quadrupole couplings' sizes was 8%, and 58 of 71 centres had the point group of their source's model. Signs weren't checked, and many of the measured values were read from abstracts or from others' tables. Another 8 measured centres have no finished calculation.", "known_error": "In tests in HSE06 on a few centres, the largest coupling of the atom with the most spin changed by up to 7% in a cell twice as large (5 centres, in SiC, AlN, Si₃N₄ and HfO₂), by up to 3% with a higher cutoff and finer grids (9 centres), and by under 1% when relaxed further (10). In the first two of those tests, weaker couplings changed by up to 11% and 6%. All of those were at the Γ point. For five more centres in smaller cells of InGaZnO₄, In₂O₃ and ZnO, three of them at a mean-value point, the higher cutoff and finer grids changed none by over 4%. In narrower gaps the spin reaches further, and the errors are larger: for Se⁺ in Si, in PBEsol, 512 sites on a mesh changed the nearest Si's coupling by about 20%, and a weaker one by over a factor of two. Each PAW file was tested on a few small radicals or free ions, against all-electron X2C in PySCF in the same functional, with the coupling's operator by our own code. Each isotope below has VASP's error in a for the worst test with s-like spin, and for the worst with pure p or d spin, whose a comes from polarisation alone, where there was such a test. Those errors are percentages of the all-electron HSE06 value, and a positive one lies on the side away from zero. With p or d spin, much of r²SCAN's and PBEsol's difference from HSE06 in a is this error in the core's treatment, so b and the atoms' spins compare the functionals more fairly. The field gradients weren't tested in that way. Quadrupole couplings of B, Zn, Ga, Ge and In may be somewhat off. Searching 61 defects again, with three times the random moves, found a lower state at 7 of their 183 stable charges (4%).", "definitions": "Couplings are for H = S·A·I, with the state's whole spin S, and include the sign of the isotope's magnetic moment. The isotropic part a is the contact term. The axial part b is half of the dipolar principal value of largest size, so an axial tensor has a + 2b along its axis and a − b across it. At g = 2, 28.0 MHz splits a line by 1 mT. Vzz is the electric field gradient's principal value of largest size, and η is |Vxx − Vyy|/|Vzz|. In the methods other than HSE06, b and Vzz are from the principal values whose axes lie nearest to HSE06's. An atom's spin is the net spin, in electrons, of all the space that is nearer to it than to any other atom, so a vacancy's is shared among its neighbours. The parts by angular momentum are those within its PAW sphere, which misses much of a diffuse orbital and can take in some of a neighbour's. Places are in Å from the defect's middle. They and the axes are in the Cartesian frame of the primitive cell below. A small v is a vacancy.", "structure_in_HSE06": {"in_words": "One Sc lies on a 4-fold site of Si, with 5 C at 2.08 to 2.94 Å. One V lies on a 4-fold site of Si, with 4 C at 1.83 to 1.93 Å. Those two atoms are 3.15 Å apart.", "atoms_as_element_x_y_z_spin": ["Sc 0.81 1.35 -0.06 0.10", "V -0.81 -1.35 0.06 -0.01", "C 0.76 -0.70 -0.62 0.01", "C -0.79 -3.18 -0.55 0.00", "C -2.36 -0.40 -0.57 0.00", "C -0.77 -1.33 1.99 0.00", "C -0.95 2.33 -0.60 0.01", "C 0.77 1.35 2.09 0.00", "C 2.61 2.41 -0.65 0.56"]}, "spin_on_all_atoms_by_element": {"HSE06": {"C": 0.87, "Sc": 0.1, "Si": 0.03, "V": -0.01}, "DD-PBE0": {"C": 0.86, "Sc": 0.1, "Si": 0.04, "V": -0.01}, "r²SCAN": {"C": 0.88, "Sc": 0.1, "Si": 0.03, "V": -0.01}, "PBEsol": {"C": 0.85, "Sc": 0.08, "Si": 0.07, "V": 0.0}, "PBEsol on the mesh": {"C": 0.84, "Sc": 0.09, "Si": 0.07, "V": 0.0}}, "isotopes": {"⁴⁵Sc": {"I": "7/2", "γ/2π_MHz/T": 10.359, "Q_barn": -0.22, "natural_abundance_percent": 100.0, "tests_on_radicals": {"with pure d spin": {"all_electron_a_in_HSE06_MHz": -230, "VASP's_error_percent": {"HSE06": 3, "r²SCAN": -24, "PBEsol": 4}}, "with s-like spin": {"all_electron_a_in_HSE06_MHz": 1569, "VASP's_error_percent": {"HSE06": -4, "r²SCAN": 1, "PBEsol": -4}}, "VASP's_error_in_b_in_HSE06_percent": 13}}, "⁵¹V": {"I": "7/2", "γ/2π_MHz/T": 11.213, "Q_barn": -0.052, "natural_abundance_percent": 99.75, "tests_on_radicals": {"with pure d spin": {"all_electron_a_in_HSE06_MHz": -278, "VASP's_error_percent": {"HSE06": 1, "PBEsol": 5}}}}, "¹³C": {"I": "1/2", "γ/2π_MHz/T": 10.708, "natural_abundance_percent": 1.07, "tests_on_radicals": {"with s-like spin": {"all_electron_a_in_HSE06_MHz": 288, "VASP's_error_percent": {"HSE06": 1, "r²SCAN": 9, "PBEsol": 5}}, "with pure p spin": {"all_electron_a_in_HSE06_MHz": 83.2, "VASP's_error_percent": {"HSE06": 5, "r²SCAN": 40, "PBEsol": 19}}, "VASP's_error_in_b_in_HSE06_percent": 3}}, "²⁹Si": {"I": "1/2", "γ/2π_MHz/T": -8.465, "natural_abundance_percent": 4.6832, "tests_on_radicals": {"with s-like spin": {"all_electron_a_in_HSE06_MHz": -416, "VASP's_error_percent": {"HSE06": 1, "r²SCAN": -5, "PBEsol": 2}}, "with pure p spin": {"all_electron_a_in_HSE06_MHz": -145, "VASP's_error_percent": {"HSE06": 3, "r²SCAN": -15, "PBEsol": 8}}, "VASP's_error_in_b_in_HSE06_percent": -1}}}, "about_the_shells": "No symmetry was imposed on the runs. The approximate point group has those of the crystal's operations that keep the nearby atoms within 0.07 Å (0.2 Å in a flexible network, if its bonds match), and the main spins and their couplings within 15%, in HSE06 or on a mesh if one was run. Spins and tensors are averaged over it, since the supercell and its k-point often have less symmetry than the defect. Where they split like nuclei by more than that, the group found is too low. A shell is the nuclei of one element that lie about as far from the defect's middle and whose principal values match within about 5% of the largest, by symmetry or by chance. Its values are their mean, and its place, neighbours and axis are those of one of them. Only the defect's own atoms, those with the most spin and the most strongly coupled are given, and none that lies nearly as close to the defect's image in the next cell. The values are for one frozen structure, whose spin can be gathered on fewer atoms than ESR finds. A real centre that hops or tunnels between like distortions shows their average, and one on another of the host's sites may differ.", "approximate_point_group": "C1", "shells": [{"nucleus": "⁴⁵Sc", "count": 1, "role": "the defect's own", "place_Å": "0.81 1.35 -0.06", "from_the_nearest_atom_with_the_most_spin_Å": 2.17, "neighbours": "5 C at 2.08 to 2.94 Å", "spin_on_each_atom": {"HSE06": 0.102, "DD-PBE0": 0.099, "r²SCAN": 0.101, "PBEsol": 0.08, "PBEsol on the mesh": 0.089}, "spin_in_its_sphere_in_HSE06": {"s": 0.007, "p": 0.029, "d": 0.097}, "isotropic_a_MHz": {"HSE06": 74.5, "DD-PBE0": 46.4, "r²SCAN": 73.1, "PBEsol": 6.41}, "core's_part_of_a_in_HSE06_MHz": -14.7, "axial_b_MHz": {"HSE06": 29.8, "DD-PBE0": 28.0, "r²SCAN": 27.8, "PBEsol": 19.4, "PBEsol on the mesh": 23.3}, "principal_values_in_HSE06_MHz": [134, 46.0, 43.4], "axis_of_b_in_HSE06": "0.86 0.46 -0.24", "quadrupole_coupling_eQVzz/h_MHz": {"HSE06": -14.1, "DD-PBE0": -12.6, "r²SCAN": -12.0, "PBEsol": -6.8, "PBEsol on the mesh": -8.22}, "η_in_HSE06": 0.53}, {"nucleus": "⁵¹V", "count": 1, "role": "the defect's own", "place_Å": "-0.81 -1.35 0.06", "from_the_nearest_atom_with_the_most_spin_Å": 5.13, "neighbours": "4 C at 1.83 to 1.93 Å", "spin_on_each_atom": {"HSE06": -0.005, "DD-PBE0": -0.005, "r²SCAN": -0.006, "PBEsol": -0.003, "PBEsol on the mesh": 0.001}, "spin_in_its_sphere_in_HSE06": {"d": -0.005}, "isotropic_a_MHz": {"HSE06": 1.41, "DD-PBE0": 2.22, "r²SCAN": 2.31, "PBEsol": 2.73, "PBEsol on the mesh": 3.05}, "core's_part_of_a_in_HSE06_MHz": 1.19, "axial_b_MHz": {"HSE06": -0.29, "DD-PBE0": -0.29, "r²SCAN": -0.3, "PBEsol": -0.26, "PBEsol on the mesh": -0.07}, "principal_values_in_HSE06_MHz": [1.92, 1.49, 0.83], "axis_of_b_in_HSE06": "-0.55 0.71 0.44", "quadrupole_coupling_eQVzz/h_MHz": {"HSE06": 4.62, "DD-PBE0": 4.65, "r²SCAN": 4.49, "PBEsol": 4.68, "PBEsol on the mesh": 4.54}, "η_in_HSE06": 0.36}, {"nucleus": "¹³C", "count": 1, "role": "the one with the most spin in HSE06", "place_Å": "2.61 2.41 -0.65", "neighbours": "3 Si at 1.86 to 1.88 Å and 1 Sc at 2.17 Å", "spin_on_each_atom": {"HSE06": 0.563, "DD-PBE0": 0.504, "r²SCAN": 0.509, "PBEsol": 0.318, "PBEsol on the mesh": 0.359}, "spin_in_its_sphere_in_HSE06": {"s": 0.018, "p": 0.301}, "isotropic_a_MHz": {"HSE06": 58.0, "DD-PBE0": 48.5, "r²SCAN": 88.6, "PBEsol": 30.0, "PBEsol on the mesh": 31.9}, "core's_part_of_a_in_HSE06_MHz": -61.2, "axial_b_MHz": {"HSE06": 53.2, "DD-PBE0": 48.1, "r²SCAN": 50.0, "PBEsol": 29.8, "PBEsol on the mesh": 33.7}, "principal_values_in_HSE06_MHz": [164, 4.87, 4.79], "axis_of_b_in_HSE06": "0.82 0.49 -0.30"}, {"nucleus": "¹³C", "count": 1, "place_Å": "3.86 4.93 -0.54", "from_the_nearest_atom_with_the_most_spin_Å": 2.81, "neighbours": "4 Si at 1.88 to 1.90 Å", "spin_on_each_atom": {"HSE06": 0.074, "DD-PBE0": 0.077, "r²SCAN": 0.076, "PBEsol": 0.068, "PBEsol on the mesh": 0.066}, "spin_in_its_sphere_in_HSE06": {"s": 0.004, "p": 0.045}, "isotropic_a_MHz": {"HSE06": 15.5, "DD-PBE0": 12.9, "r²SCAN": 18.8, "PBEsol": 8.35, "PBEsol on the mesh": 9.04}, "core's_part_of_a_in_HSE06_MHz": -9.04, "axial_b_MHz": {"HSE06": 8.33, "DD-PBE0": 8.64, "r²SCAN": 8.66, "PBEsol": 7.34, "PBEsol on the mesh": 7.02}, "principal_values_in_HSE06_MHz": [32.2, 7.22, 7.08], "axis_of_b_in_HSE06": "0.63 0.77 -0.08"}, {"nucleus": "²⁹Si", "count": 1, "place_Å": "2.31 4.09 0.11", "from_the_nearest_atom_with_the_most_spin_Å": 1.86, "neighbours": "4 C at 1.86 to 1.88 Å", "spin_on_each_atom": {"HSE06": 0.001, "DD-PBE0": 0.003, "r²SCAN": -0.001, "PBEsol": 0.006, "PBEsol on the mesh": 0.006}, "spin_in_its_sphere_in_HSE06": {"s": -0.003, "p": -0.006, "d": 0.009}, "isotropic_a_MHz": {"HSE06": 29.6, "DD-PBE0": 25.7, "r²SCAN": 25.9, "PBEsol": 14.8, "PBEsol on the mesh": 15.1}, "axial_b_MHz": {"HSE06": -0.82, "DD-PBE0": -1.02, "r²SCAN": -0.99, "PBEsol": -1.06, "PBEsol on the mesh": -1.1}, "principal_values_in_HSE06_MHz": [31.3, 29.7, 28.0]}, {"nucleus": "²⁹Si", "count": 2, "place_Å": "3.92 1.32 0.11", "from_the_nearest_atom_with_the_most_spin_Å": 1.86, "neighbours": "4 C at 1.86 to 1.88 Å", "spin_on_each_atom": {"HSE06": 0.003, "DD-PBE0": 0.004, "r²SCAN": 0.001, "PBEsol": 0.007, "PBEsol on the mesh": 0.007}, "spin_in_its_sphere_in_HSE06": {"s": -0.003, "p": -0.006, "d": 0.01}, "isotropic_a_MHz": {"HSE06": 28.6, "DD-PBE0": 24.9, "r²SCAN": 25.4, "PBEsol": 14.2, "PBEsol on the mesh": 15.1}, "axial_b_MHz": {"HSE06": -0.61, "DD-PBE0": -0.7, "r²SCAN": -0.64, "PBEsol": -0.66, "PBEsol on the mesh": -0.74}, "principal_values_in_HSE06_MHz": [29.8, 28.6, 27.4]}, {"nucleus": "¹³C", "count": 1, "place_Å": "5.42 2.24 -0.54", "from_the_nearest_atom_with_the_most_spin_Å": 2.81, "neighbours": "4 Si at 1.88 to 1.90 Å", "spin_on_each_atom": {"HSE06": 0.067, "DD-PBE0": 0.068, "r²SCAN": 0.067, "PBEsol": 0.057, "PBEsol on the mesh": 0.058}, "spin_in_its_sphere_in_HSE06": {"s": 0.003, "p": 0.04}, "isotropic_a_MHz": {"HSE06": 14.8, "DD-PBE0": 11.9, "r²SCAN": 16.8, "PBEsol": 6.64, "PBEsol on the mesh": 6.8}, "core's_part_of_a_in_HSE06_MHz": -8.05, "axial_b_MHz": {"HSE06": 7.5, "DD-PBE0": 7.57, "r²SCAN": 7.55, "PBEsol": 6.12, "PBEsol on the mesh": 6.23}, "principal_values_in_HSE06_MHz": [29.8, 7.35, 7.18], "axis_of_b_in_HSE06": "0.98 0.18 -0.09"}, {"nucleus": "¹³C", "count": 1, "place_Å": "0.76 1.34 -3.00", "from_the_nearest_atom_with_the_most_spin_Å": 3.17, "neighbours": "4 Si at 1.90 to 1.95 Å and 1 Sc at 2.94 Å", "spin_on_each_atom": {"HSE06": 0.028, "DD-PBE0": 0.03, "r²SCAN": 0.03, "PBEsol": 0.031, "PBEsol on the mesh": 0.033}, "spin_in_its_sphere_in_HSE06": {"s": 0.001, "p": 0.017}, "isotropic_a_MHz": {"HSE06": 6.1, "DD-PBE0": 5.02, "r²SCAN": 7.42, "PBEsol": 3.17, "PBEsol on the mesh": 2.71}, "core's_part_of_a_in_HSE06_MHz": -3.42, "axial_b_MHz": {"HSE06": 3.23, "DD-PBE0": 3.48, "r²SCAN": 3.49, "PBEsol": 3.45, "PBEsol on the mesh": 3.58}, "principal_values_in_HSE06_MHz": [12.6, 3.09, 2.67], "axis_of_b_in_HSE06": "0.83 0.44 0.35"}], "agreement_between_methods": {"about": "Each is against HSE06. The overlap is 1 − Σ|s − s′|/Σ(|s| + |s′|) over all atoms, and is 1 where their spins are the same. The counts and the mean are over the shells above that have a principal value of 5 MHz or more in HSE06, and the mean is of the changes' sizes, in the principal value whose axis lies nearest to that of HSE06's largest.", "DD-PBE0": {"overlap_of_the_atoms'_spins": 0.94, "shells_with_the_same_sign_of_a": "7 of 7", "same_strongest_shell": true, "mean_change_in_the_largest_principal_value_percent": 12}, "r²SCAN": {"overlap_of_the_atoms'_spins": 0.94, "shells_with_the_same_sign_of_a": "7 of 7", "same_strongest_shell": true, "mean_change_in_the_largest_principal_value_percent": 10}, "PBEsol": {"overlap_of_the_atoms'_spins": 0.71, "shells_with_the_same_sign_of_a": "7 of 7", "same_strongest_shell": true, "mean_change_in_the_largest_principal_value_percent": 42}}, "host_crystal": {"space_group": "P6_3mc", "primitive_cell_Å": ["3.0779 0.0000 0.0000", "-1.5390 2.6655 0.0000", "0.0000 0.0000 10.0772"], "supercell_matrix": [[0, 4, 0], [2, -1, -1], [-5, -2, 0]], "nearest_image_Å": 12.3}, "run_times": ["a rough start in PBEsol or PBEsol+U, an HSE06 relaxation, and the couplings in HSE06 and then in the three other methods, and in PBEsol on a mesh, in VASP (160 atoms): 12,009 s on 16 vCPUs (Intel Xeon)."]}